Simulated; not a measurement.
{"formula": "Ca2Pd6B", "space_group": "Fm-3m", "property": "plasma frequency and Fermi velocity", "method": {"name": "r²SCAN", "program": "The DFT code and BoltzTraP2 26.3.1", "known_error": "In our tests on 28 metals, its plasma frequencies missed the measured ones by 13% in the median and were mostly too high, most of all in the magnets Fe and FeSn, at 1.7 and 2.6 times the measured."}, "notes": ["BoltzTraP2 interpolated the bands from 145 irreducible k-points. The sums over the Fermi surface are at 300 K, without spin–orbit coupling. The plasma frequency is Drude's, unscreened. All electrons are taken to have one mean free path λ, which isn't calculated. Correlations that make electrons heavier are left out."], "structure": {"cell": {"a": 8.303}, "sites": [["Ca", "8c", 0.25, 0.25, 0.25], ["Pd", "24e", 0.2556, 0, 0], ["B", "4a", 0, 0, 0]], "relaxed_in": "r²SCAN", "starting_structure": "a calculated one from the Alexandria database"}, "values": {"plasma_frequency_eV": 4.06, "rms_fermi_velocity_1e5_m_per_s": 6.75, "resistivity_times_mean_free_path_1e-16_ohm_m2": 21.2}, "ground_state": {"method": "r²SCAN", "program": "dft", "energy_above_hull_meV_per_atom": 0, "magnetic_order": "none"}, "notes_on_the_results": {"notes": ["On their own k-mesh, these sums have 0.22 states per eV and atom at the Fermi level."]}, "run_times": {"this_property": ["r²SCAN single point with band energies, 3 runs (9 atoms, 7×7×7 k-mesh): from 11 s (bands at 29 k-points) to 23 s (bands at 145 k-points) on 4 vCPUs (AMD EPYC), summing to 48 s.", "r²SCAN single point with band energies, 2 runs (9 atoms, 7×7×7 k-mesh, bands at 320 k-points): 13 to 16 s each on 16 vCPUs.", "BoltzTraP2, band interpolation and Boltzmann transport, 3 runs (9 atoms, 2 bands): from 5 s (29 irreducible k-points) to 6 s (145 irreducible k-points) on 4 vCPUs (AMD EPYC), summing to 16 s.", "Together these used 12 vCPU-minutes."]}}